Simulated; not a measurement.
{"formula": "SrZnOS", "space_group": "P6_3mc", "property": "electric field gradients and quadrupole couplings", "method": {"name": "r²SCAN", "program": "dft", "known_error": "In our tests on 74 crystals, 83 quadrupole couplings of various elements lay typically 10% from the measured ones, and within 25% four times in five, though small ones can be far off."}, "notes": ["The gradients are for atoms at rest. Vzz is the tensor's principal value of largest size. A coupling is the size of eQVzz/h, for the isotope's tabulated quadrupole moment Q (Stone, IAEA, INDC(NDS)-0833, 2021).", "The remaining notes are on the crystal's structure and ground state.", "The gap in r²SCAN is typically 20 to 30% too narrow, by our tests."], "structure": {"cell": {"a": 3.911, "c": 11.575}, "sites": [["Sr", "2b", "1/3", "2/3", 0], ["Zn", "2a", 0, 0, 0.2307], ["O", "2a", 0, 0, 0.0678], ["S", "2b", "1/3", "2/3", 0.3038]], "relaxed_in": "r²SCAN", "starting_structure": "a calculated one, made by putting other elements into a structure from the Materials Project or the Crystallography Open Database and relaxing it with the learned potential PET-OMat"}, "values": {"sites": {"Sr": {"Vzz_1e21_V_per_m2": 9.2, "asymmetry": 0.0, "isotope": "87Sr", "quadrupole_coupling_size_MHz": 67.9, "highest_NQR_line_MHz": 11.3}, "Zn": {"Vzz_1e21_V_per_m2": -6.79, "asymmetry": 0.0, "Vzz_axis": "along c (towards a neighbouring O)", "isotope": "67Zn", "quadrupole_coupling_size_MHz": 20.0, "highest_NQR_line_MHz": 6.01}, "O": {"Vzz_1e21_V_per_m2": 5.65, "asymmetry": 0.0, "isotope": "17O", "quadrupole_coupling_size_MHz": 3.5, "highest_NQR_line_MHz": 1.05}, "S": {"Vzz_1e21_V_per_m2": -5.51, "asymmetry": 0.0, "isotope": "33S", "quadrupole_coupling_size_MHz": 9.25, "highest_NQR_line_MHz": 4.62}}}, "ground_state": {"method": "r²SCAN", "program": "dft", "energy_above_hull_meV_per_atom": 0, "magnetic_order": "none"}, "run_times": {"this_property": ["r²SCAN single point with electric field gradients (8 atoms, 400 k-points): 9 s on 4 vCPUs (AMD EPYC)."]}}